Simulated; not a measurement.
{"formula": "Tl4InI5", "space_group": "I4/m", "property": "band gap", "method": {"name": "HSE06, without phonons or spin–orbit coupling, but for the values that name the coupling", "program": "dft", "known_error": "In our tests on ten halides of Tl or Pb, HSE06 without spin–orbit coupling missed the measured gap by 0.3 eV on average, either way."}, "notes": ["The change that spin–orbit coupling makes to the gap is from HSE06 made self-consistent with it.", "In our tests on five halides of Tl or Pb, HSE06's gap with the coupling was 0.4 to 1.0 eV narrower than the measured one.", "Coordinates of k are in the reciprocal axes of the conventional cell."], "structure": {"cell": {"a": 10.975, "c": 6.941}, "sites": [["Tl", "8h", 0.1995, 0.4014, 0], ["In", "2a", 0, 0, 0], ["I", "2b", 0, 0, 0.5], ["I", "8h", 0.1, 0.7021, 0]], "relaxed_in": "r²SCAN+rVV10", "starting_structure": "a calculated one from the Alexandria database"}, "values": {"band_gap_eV": 2.21, "gap_type": "direct", "valence_top_at": "zone-boundary point k = (0.5, 0, 0.5)", "conduction_bottom_at": "zone-boundary point k = (0.5, 0, 0.5)", "least_direct_gap_eV": 2.21, "band_gap_with_spin_orbit_eV": 1.93, "least_direct_gap_with_spin_orbit_eV": 1.93}, "ground_state": {"method": "r²SCAN+rVV10", "program": "dft", "energy_above_hull_meV_per_atom": 29, "band_gap_eV": 1.86, "band_gap_with_spin_orbit_eV": 1.6, "magnetic_order": "none"}, "run_times": {"this_property": ["HSE06 single point with band energies, 2 runs (10 atoms): 23 s (3×3×3 k-mesh, bands at 1 k-point) and 51 s (45 k-points, bands at 2 k-points) on 16 vCPUs (Intel Xeon).", "HSE06+SOC single point with band energies (10 atoms, 3×3×3 k-mesh, bands at 1 k-point): 2.3 min on 32 vCPUs (Intel Xeon).", "Together these used 93 vCPU-minutes."]}}